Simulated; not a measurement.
{"formula": "Na3Y(CO3)3", "space_group": "Ama2", "property": "effective masses", "method": {"name": "r²SCAN without spin–orbit coupling or phonons, as the bare bands' conductivity masses, averaged over each edge's carriers at 300 K", "program": "The DFT code and BoltzTraP2 26.3.1", "known_error": "We have no test on bands as narrow as its holes', whose masses depend strongly on the functional, and whose real carriers often hop as small polarons, while in our tests the electrons' masses of 12 semiconductors were 8% off HSE06's."}, "notes": ["A carrier's mass is the harmonic mean over directions.", "The distance to the next band is the least at one k-point, among the states within 0.1 eV of the edge.", "The calculated cell is nearly 2 copies of a smaller one. That folds the bands, so the next band can be the same one, brought from another wavevector.", "The remaining notes are on the crystal's structure and ground state.", "The gap in r²SCAN is typically 20 to 30% too narrow, by our tests."], "values": {"electron_mass_mₑ": 0.98, "electron_masses_by_direction_mₑ": {"along b": 0.84, "along c": 0.91, "along a": 1.3}, "electron_density_of_states_mass_mₑ": 0.93, "effective_density_of_conduction_states_at_300_K_per_cm3": 2.3e+19, "distance_to_the_next_conduction_band_eV": 0.19, "hole_mass_mₑ": 3.6, "hole_masses_by_direction_mₑ": {"along a": 2.0, "along c": 5.3, "along b": 7.2}, "hole_density_of_states_mass_mₑ": 3.7, "effective_density_of_valence_states_at_300_K_per_cm3": 1.8e+20, "distance_to_the_next_valence_band_eV": 0.15}, "structure": {"cell": {"a": 9.85, "b": 10.883, "c": 7.03}, "sites": [["Na", "4a", 0, 0, 0], ["Na", "4b", 0.25, 0.0189, 0.3154], ["Na", "4b", 0.25, 0.2967, 0.4292], ["Y", "4b", 0.25, 0.2281, 0.9279], ["C", "4b", 0.25, 0.0129, 0.7019], ["C", "8c", 0.0016, 0.293, 0.7553], ["O", "4b", 0.25, 0.0116, 0.888], ["O", "4b", 0.25, 0.1183, 0.6208], ["O", "4b", 0.25, 0.4126, 0.1079], ["O", "8c", 0.0135, 0.191, 0.8434], ["O", "8c", 0.1099, 0.3586, 0.732], ["O", "8c", 0.1139, 0.1686, 0.1957]], "relaxed_in": "r²SCAN", "starting_structure": "a measured one from the Crystallography Open Database"}, "ground_state": {"method": "r²SCAN", "program": "dft", "energy_above_hull_meV_per_atom": 0, "magnetic_order": "none"}, "run_times": {"this_property": ["r²SCAN single point with band energies, 5 runs (32 atoms, 32 k-points): from 21 s (bands at 32 k-points) to 2.0 min (bands at 320 k-points) on 16 vCPUs (AMD EPYC), summing to 5.4 min.", "BoltzTraP2, band interpolation and Boltzmann transport (32 atoms, 8 bands, 451 irreducible k-points): 4 s on 4 vCPUs (AMD EPYC).", "Together these used 86 vCPU-minutes."]}}